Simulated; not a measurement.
{"formula": "YTaO4", "space_group": "Cmc2_1", "property": "band gap", "method": {"name": "HSE06, without phonons or spin–orbit coupling, but for the values that name the coupling", "program": "dft"}, "notes": ["HSE06's band edges were sought on its k-mesh, at points where the ground state's bands lie at or near their edges, and where its own levels pointed to a narrower gap. So a place that symmetry doesn't fix is usually taken from those bands, and is only rough.", "The change that spin–orbit coupling makes to the gap is from HSE06 made self-consistent with it.", "Coordinates of k are in the reciprocal axes of the conventional cell."], "caution": "The crystal's structure or ground state is in some doubt; see the notes after the results.", "values": {"band_gap_eV": 5.17, "gap_type": "indirect", "valence_top_at": "near k = (0.52, 0.01, 0.33)", "conduction_bottom_at": "Γ", "least_direct_gap_eV": 5.4, "least_direct_gap_at": "near k = (0, 0, 0.14)", "band_gap_with_spin_orbit_eV": 5.14, "least_direct_gap_with_spin_orbit_eV": 5.36}, "measured": ["Measured on YTaO4 (C2/c): band gap 5.0 eV (transmittance).", "Measured on YTaO4 (phase not stated): optical gap 5.2 eV (luminescence excitation spectrum).", "Measured on YTaO4 (phase not stated): optical gap 5.1 eV (absorbance spectrum).", "Measured on YTaO4 (C2/c): optical gap 5.0 eV (single crystal, absorption edge from Tauc plots of polarized transmittance)."], "structure": {"cell": {"a": 3.847, "b": 15.114, "c": 5.41}, "sites": [["Y", "4a", 0, 0.1918, 0], ["Ta", "4a", 0, 0.4149, 0.0605], ["O", "4a", 0, 0.0981, 0.6164], ["O", "4a", 0, 0.2989, 0.2812], ["O", "4a", 0, 0.3338, 0.7844], ["O", "4a", 0, 0.4757, 0.3987]], "relaxed_in": "r²SCAN", "starting_structure": "a calculated one from the Alexandria database"}, "ground_state": {"method": "r²SCAN", "program": "dft", "energy_above_hull_meV_per_atom": 89, "band_gap_eV": 4.12, "band_gap_with_spin_orbit_eV": 4.08, "magnetic_order": "none"}, "notes_on_the_results": {"notes": ["The remaining notes are on the crystal's structure and ground state.", "The crystal lies 89 meV per atom above another structure of this formula, a measured one (COD 1535553) in space group P2/c."], "on_the_method": {"known_error": "In our tests on 35 oxides of early transition metals to which it gave over 4 eV, HSE06's gap was always wider than the measured one, mostly an edge of absorption, by 1.0 eV on average."}}, "run_times": {"this_property": ["HSE06 single point with band energies, 2 runs (12 atoms, 36 k-points): 14 s (bands at 2 k-points) and 18 s (bands at 7 k-points) on 16 vCPUs (AMD EPYC).", "HSE06+SOC single point with band energies (12 atoms, 36 k-points, bands at 2 k-points): 1.7 min on 16 vCPUs (AMD EPYC).", "Together these used 36 vCPU-minutes."]}}